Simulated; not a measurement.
{"formula": "CaCo4As12", "space_group": "Im-3", "property": "relaxed structure and formation energy", "method": {"name": "r²SCAN", "program": "dft", "known_error": "On magnetic metals in our tests, it missed measured formation enthalpies by 0.08 eV per atom and volumes by 2% on average. Its competing phases and elements may have used any of our builds. Put on one zero, their energies agreed within 0.13 meV per atom in nine of ten, but about one magnetic run in fifty ended in another state."}, "notes": ["A learned potential took the relaxation's first steps, and DFT finished it. No distortion of lower symmetry was looked for, except any that an order of spins or orbitals brings, so the crystal may be unstable against one.", "The hull is built from a list of measured and predicted phases of these elements, in the same method. Most of those were relaxed by a learned potential and then loosely by DFT, which in a few left the potential's cell as it was.", "In our tests the cohesive energies of 22 transition metals missed by 0.4 eV per atom on average, and a compound carries its elements' errors in proportion.", "The states at the Fermi level are averaged over about 0.1 eV.", "Our list of phases has no other structure of this formula, so none was compared.", "r²SCAN puts the magnetic metals Cr, Fe and Co too low in energy beside many of their compounds, so one that has been made can seem unstable, most of all where that element is among its competing phases. In our tests, the formation energies of CoSb, Co₂P, Zr₂Co, HfCo₂, FeGe, FeSi and Cr₃Si lay about 0.1 to 0.2 eV per atom above measured ones, but those of Pt's alloys with Cr or Fe (CrPt₃, FePt, FePt₃ and Fe₃Pt) lay about as far below."], "caution": "Some of these results are doubtful; see the notes after them.", "values": {"formation_energy_eV_per_atom": -0.341, "energy_above_hull_meV_per_atom": 60, "cohesive_energy_eV_per_atom": 3.6, "band_gap_eV": 0.0, "states_at_fermi_level_per_eV_per_atom": 0.34, "unenhanced_sommerfeld_coefficient_mJ_per_K2_per_mol_of_atoms": 0.81, "density_g_per_cm3": 6.81, "volume_Å3_per_atom": 16.85, "magnetic_order": "ferromagnetic", "kind_of_order_is_decided_in_this_method": true, "net_moment_μB_per_formula_unit": 1.92, "dimensions_of_bonding": 3, "is_polar": false, "nearest_neighbours_Å": {"Co–As": 2.36, "Ca–As": 3.13}, "neighbours": {"Ca": "12 As at 3.13 Å [distorted CaAs₁₂ icosahedron]", "Co": "6 As at 2.36 Å [CoAs₆ octahedron, angles 84 to 96°]", "As": "2 Co at 2.36 Å, 2 As at 2.54 and 2.59 Å and 1 Ca at 3.13 Å"}, "shortest_distances_of_other_pairs_Å": {"Ca–Co": 3.6}, "lowest_mixture_of_other_formulas": [{"formula": "CoAs3", "space_group": "Im-3", "share_of_atoms": 0.706, "formation_energy_eV_per_atom": -0.285, "structure_is_from": "the Materials Project"}, {"formula": "CoAs2", "space_group": "P2_1/c", "share_of_atoms": 0.176, "formation_energy_eV_per_atom": -0.277, "structure_is_from": "the Materials Project"}, {"formula": "CaAs", "space_group": "P-62m", "share_of_atoms": 0.118, "formation_energy_eV_per_atom": -1.288, "structure_is_from": "the Materials Project"}], "energy_above_that_mixture_meV_per_atom": 60}, "structure": {"cell": {"a": 8.306}, "sites": [["Ca", "2a", 0, 0, 0], ["Co", "8c", 0.25, 0.25, 0.25], ["As", "24g", 0, 0.1527, 0.344]], "relaxed_in": "r²SCAN", "before_relaxation": {"source": "a guess, made by putting other elements into a known structure and scaling its cell", "space_group": "Im-3", "cell": {"a": 8.424}, "sites": [["Ca", "2a", 0, 0, 0], ["Co", "8c", 0.25, 0.25, 0.25], ["As", "24g", 0, 0.1556, 0.3461]]}}, "notes_on_the_results": {"notes": ["Through its 12 As, Ca shares faces with 8 Co. Through its 6 As, Co shares faces with 2 Ca, and corners with 6 Co (Co–As–Co 123°).", "The formation energy is relative to fcc Ca, ferromagnetic fcc Co (lower in r²SCAN than its usual form) and black As (not its usual form).", "DFT often gives a metal weak moments that the real one lacks, so this one's may not be real."]}, "run_times": {"relaxation_and_ground_state": ["The learned potential PET-OMat, first guess at the structure, which DFT may not use (17 atoms): 14 s on 4 vCPUs (AMD EPYC).", "r²SCAN single point, 5 runs (17 atoms): from 5 s (5×5×5 k-mesh, light settings) to 11 s (7×7×7 k-mesh) on 4 vCPUs (AMD EPYC), summing to 44 s.", "r²SCAN single point, 5 runs (spin-polarised): from 10 s (17 atoms, 6×6×6 k-mesh, light settings) to 2.6 min (34 atoms, 108 k-points, light settings) on 16 vCPUs, summing to 3.6 min.", "r²SCAN relaxation, 2 runs (17 atoms, 5 steps): 6 s (6×6×6 k-mesh) and 16 s (5×5×5 k-mesh, spin-polarised) on 16 vCPUs.", "r²SCAN single point (17 atoms, 5×5×5 k-mesh, spin-polarised, light settings): 40 s on 16 vCPUs (AMD EPYC).", "r²SCAN single point with band energies, 3 runs (17 atoms, 7×7×7 k-mesh, spin-polarised): from 10 s (bands at 21 k-points) to 18 s (bands at 59 k-points) on 16 vCPUs, summing to 44 s.", "Together these used 90 vCPU-minutes."]}}